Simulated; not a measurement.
{"formula": "NbO2", "space_group": "C2", "property": "Bader charges", "method": {"name": "r²SCAN, with Bader's analysis of the density", "program": "our DFT code", "known_error": "In our tests on over 100 crystals, our DFT code's and VASP's mean charges of an element differed by 0.01 e in the median, and by about 0.3 e at most, in perchlorates, where our DFT code's match a calculation with all the electrons."}, "notes": ["Sites are numbered by element in the order of the structure's list, and are given only where an element's atoms differ by 0.05 e or more.", "A Bader charge is not an oxidation state: in a salt it's usually smaller, and in an alloy it also counts how the atoms share the space.", "Our own script averages the atoms' charges, and gives any maximum of the density on a bond between two like atoms of a non-metal or metalloid to those atoms.", "Electrons between the atoms, as in an electride, count as an atom's unless the density has a maximum there."], "values": {"mean_charges_e": {"Nb": 2.42, "O": -1.21}, "charges_of_unlike_sites_e": {"Nb1": 2.71, "Nb2": 2.28, "O1": -1.23, "O2": -1.14, "O3": -1.26}, "mean_basin_volumes_Å3": {"Nb": 11.0, "O": 13.8}}, "structure": {"cell": {"a": 9.511, "b": 3.938, "c": 6.744, "beta": 113.32}, "sites": [["Nb", "2a", 0, 0, 0], ["Nb", "4c", 0.1504, 0.2197, 0.5825], ["O", "4c", 0.0099, 0.2151, 0.7488], ["O", "4c", 0.168, 0.732, 0.1121], ["O", "4c", 0.173, 0.7206, 0.555]], "relaxed_in": "r²SCAN", "starting_structure": "a calculated one from the Alexandria database"}, "ground_state": {"method": "r²SCAN", "program": "our DFT code", "energy_above_hull_meV_per_atom": 102, "magnetic_order": "none"}, "notes_on_the_results": {"notes": ["The remaining notes are on the crystal's structure and ground state.", "The crystal lies 102 meV per atom above another structure of this formula, one from the Materials Project in space group I4_1/a."]}, "run_times": {"this_property": ["Our DFT code, r²SCAN single point with Bader charges (9 atoms, 864 k-points): 18 s on 16 vCPUs (AMD EPYC)."]}}